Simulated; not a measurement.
{"formula": "Mg3Pt", "space_group": "P6_3cm", "property": "electric field gradients and quadrupole couplings", "method": {"name": "r²SCAN", "program": "dft", "known_error": "These runs use's own PAW data, which differ from the ground state's."}, "notes": ["The gradients are for atoms at rest. Vzz is the tensor's principal value of largest size. A coupling is the size of eQVzz/h, for the isotope's tabulated quadrupole moment Q (Stone, IAEA, INDC(NDS)-0833, 2021). A site's number counts its element's sites in the structure's order.", "Spin–orbit coupling is left out, which can move the gradients at and beside Pt. In our tests it moved some heavy elements' by next to nothing, and Bi's in Bi₂Se₃ by over half.", "We haven't compared a gradient at Pt with measurement, so the known error doesn't cover it."], "caution": "Some of these results are doubtful; see the notes after them.", "values": {"sites": {"Mg1": {"Vzz_1e21_V_per_m2": 2.68, "asymmetry": 0.0, "isotope": "25Mg", "quadrupole_coupling_size_MHz": 12.9, "highest_NQR_line_MHz": 3.87}, "Mg2": {"Vzz_1e21_V_per_m2": 3.03, "asymmetry": 0.0, "isotope": "25Mg", "quadrupole_coupling_size_MHz": 14.6, "highest_NQR_line_MHz": 4.37}, "Mg3": {"Vzz_1e21_V_per_m2": 1.64, "asymmetry": 0.57, "isotope": "25Mg", "quadrupole_coupling_size_MHz": 7.88, "highest_NQR_line_MHz": 2.24}, "Mg4": {"Vzz_1e21_V_per_m2": -1.6, "asymmetry": 0.73, "isotope": "25Mg", "quadrupole_coupling_size_MHz": 7.7, "highest_NQR_line_MHz": 2.13}, "Pt": {"Vzz_1e21_V_per_m2": -6.61, "asymmetry": 0.4, "Vzz_axis": "towards a neighbouring Mg"}}}, "structure": {"cell": {"a": 7.909, "c": 8.322}, "sites": [["Mg", "2a", 0, 0, 0], ["Mg", "4b", "1/3", "2/3", 0.1116], ["Mg", "6c", 0.2832, 0, 0.2388], ["Mg", "6c", 0.3742, 0, 0.8962], ["Pt", "6c", 0.3281, 0, 0.5678]], "relaxed_in": "r²SCAN", "starting_structure": "a calculated one from the Materials Project"}, "ground_state": {"method": "r²SCAN", "program": "dft", "energy_above_hull_meV_per_atom": 0, "magnetic_order": "none"}, "notes_on_the_results": {"notes": ["By Löwdin's projections in the DFT code, Pt's d orbitals hold 9.52 electrons, and dxy + dx²−y² − (dxz + dyz)/2 − dz² is 0.00, with z along the axis of Vzz. These counts move charge from anions to cations, so they compare only between sites with like neighbours, and to about 0.03 electron. A positive imbalance makes Vzz more positive, but uneven p orbitals, which aren't counted, often outweigh it.", "The gradient at Pt is what is left of large parts that cancel.", "At Mg1, Mg2, Mg3 and Mg4, a coarser mesh of k-points may change the gradient by up to a quarter, or by 0.04 × 10²¹ V/m² where it is small."]}, "run_times": {"this_property": ["r²SCAN single point with electric field gradients (24 atoms, 8×8×8 k-mesh): 5.6 min on 4 vCPUs (Intel Xeon).", "r²SCAN single point with electric field gradients on a coarser k-mesh as a check (24 atoms, 294 k-points): 2.1 min on 4 vCPUs (Intel Xeon).", "r²SCAN single point (24 atoms, 294 k-points): 35 s on 16 vCPUs (AMD EPYC).", "Together these used 40 vCPU-minutes."]}}